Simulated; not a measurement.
{"formula": "YCo3B2", "space_group": "P6/mmm", "property": "sound speeds, the Debye temperature, and rough estimates of the thermal conductivity", "method": {"name": "Christoffel's equation for sound, starting from the crystal as relaxed in r²SCAN+D3", "program": "dft", "run_in": "r²SCAN+D3", "by_quantity": ["Debye temperature, longitudinal speed of sound, transverse speed of sound: r²SCAN+D3, from the elastic constants"], "in_general": "The elastic constants, from strained cells in the ground state's own method, give the speeds and the Debye temperature. Cahill's model gives the conductivity of a glass, and Slack's formula a rough one for the crystal, with no scattering calculated and the anharmonicity guessed from Poisson's ratio. In our test on 51 measured crystals, with r²SCAN's elastic constants, Slack's was typically off by a factor of 2.6, either way. The ground state's own program gives the stresses. Our own scripts fit the elastic constants to them, and apply the published formulas."}, "structure": {"cell": {"a": 5.011, "c": 2.928}, "sites": [["Y", "1a", 0, 0, 0], ["Co", "3g", 0.5, 0, 0.5], ["B", "2c", "1/3", "2/3", 0]], "relaxed_in": "r²SCAN+D3", "starting_structure": "a measured one from the Crystallography Open Database"}, "values": {"longitudinal_sound_speed_of_a_polycrystal_in_km/s": 7.35, "shear_sound_speed_of_a_polycrystal_in_km/s": 4.38, "Debye_mean_of_the_sound_speeds_in_km/s": 4.84, "highest_sound_speed_in_any_direction_in_km/s": 7.48, "lowest_sound_speed_in_any_direction_in_km/s": 4.01, "acoustic_impedance_of_a_polycrystal_in_MRayl": 55.1, "Debye_temperature_from_the_elastic_constants_in_K": 656, "least_lattice_thermal_conductivity_at_300_K_by_Cahill's_model_in_W/(m_K)": 1.43, "lattice_thermal_conductivity_at_300_K_by_Slack's_formula_in_W/(m_K)": null}, "notes_on_the_results": {"notes": ["Sound, from the elastic constants by the DFT code's r²SCAN+D3: in a polycrystal 7.35 km/s lengthwise and 4.38 in shear, from a bulk modulus of 213 GPa, a shear modulus of 144 GPa and a density of 7.49 g/cm³. Its acoustic impedance is 55.1 MRayl.", "The three waves' speeds in km/s are 7.45, 4.59 and 4.48 along a; 6.78, 4.48 and 4.48 along c. Over all directions they range from 4.01 to 7.48.", "Debye temperature: 656 K, from a mean speed of 4.84 km/s, which is over the single crystal's directions and weights the slowest waves most.", "Cahill's model gives 1.43 W/(m K) at 300 K for the conductivity that its lattice would have as a glass, which is roughly the least that it could have.", "In r²SCAN+D3 it is a metal, whose electrons carry and scatter heat, so Slack's estimate is left out."]}, "run_times": {"this_calculation": ["r²SCAN+D3 relaxation in a fixed cell for the elastic constants, 7 runs (12 atoms, 2,576 k-points, spin-polarised): from 4.6 min (3 steps) to 17 min (5 steps) on 16 vCPUs, summing to 59 min."]}}